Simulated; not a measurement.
{"formula": "Mg2B24C", "space_group": "P-4n2", "property": "spin–orbit splittings at the band edges", "method": {"name": "r²SCAN with spin–orbit coupling", "program": "dft", "known_error": "In our tests on 11 semiconductors with no atom heavier than tellurium, r²SCAN's split-off energies were typically 5% under the measured ones (in Carrier and Wei, arXiv:cond-mat/0403409), while its gaps are usually too narrow, and its spin splittings have had only one test against measurement (Sakano et al., arXiv:1205.3005)."}, "notes": ["The bands, and so the gap, were made self-consistent with spin–orbit coupling, with no atom moved.", "The remaining notes are on the crystal's structure and ground state.", "The gap in r²SCAN is typically 20 to 30% too narrow, by our tests."], "values": {"r²SCAN_gap_without_the_coupling_eV": 2.74, "r²SCAN_gap_with_the_coupling_eV": 2.74, "valence_top_at": "Γ", "conduction_bottom_at": "A", "valence_spin_splitting_meV": 0, "valence_spin_splitting_coefficient_α_eV_Å": "under 0.05", "conduction_spin_splitting_meV": 0}, "structure": {"cell": {"a": 8.947, "c": 5.077}, "sites": [["Mg", "2a", 0, 0, 0], ["Mg", "2c", 0, 0.5, 0.25], ["B", "8i", 0.0778, 0.2407, 0.9153], ["B", "8i", 0.0797, 0.3252, 0.5985], ["B", "8i", 0.0926, 0.7692, 0.0874], ["B", "8i", 0.0985, 0.6938, 0.4164], ["B", "8i", 0.116, 0.1283, 0.6245], ["B", "8i", 0.2354, 0.2514, 0.4149], ["C", "2b", 0, 0, 0.5]], "relaxed_in": "r²SCAN", "starting_structure": "a calculated one from the Materials Project"}, "ground_state": {"method": "r²SCAN", "program": "dft", "energy_above_hull_meV_per_atom": 0, "magnetic_order": "none"}, "notes_on_the_results": {"notes": ["Without the coupling, neither edge is a threefold level that lies clear of the other bands, so no split-off energy is given.", "Spins at the valence edge: the band's two branches lie within 1 meV of each other. Near Γ they have no splitting that is linear in k, or one with a coefficient under 0.05 eV Å.", "Spins at the conduction edge: the band's two branches lie within 1 meV of each other. At A the level is fourfold, or nearly, so no one Rashba coefficient describes it."]}, "run_times": {"this_property": ["r²SCAN+SOC single point with band energies (54 atoms, 24 k-points, with a search for the band edges): 11 min on 16 vCPUs (AMD EPYC)."]}}